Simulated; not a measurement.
{"formula": "YPS4", "space_group": "I4_1/acd", "property": "point defect", "of": {"defect": "O on S's site", "site": ["S", "32g", 0.0661, 0.0043, 0.8391]}, "method": {"name": "DD-RSH-CAM supercell at one k-point, with the atoms held where r²SCAN left them after a search in PBEsol, and corrected for its size", "program": "VASP 6.6.1, with our DFT code for the band gap and the permittivities, and pydefect 0.10.1 for the correction"}, "notes": ["An electron that might trap itself beside it wasn't sought. Only the nearest neighbours are listed, so longer bonds may be left out.", "The remaining notes are on the crystal's structure and ground state.", "The gap in r²SCAN is typically 20 to 30% too narrow, by our tests."], "caution": "Some of these results are doubtful; see the notes after them.", "values": {"host_band_gap_eV": 3.75, "stable_charges": null, "transition_levels": [{"charges": "+1/0", "above_valence_band_eV": null, "below_conduction_band_eV": null}, {"charges": "0/-2", "above_valence_band_eV": null, "below_conduction_band_eV": null}]}, "structure": {"origin_choice": 2, "cell": {"a": 10.74, "c": 19.095}, "sites": [["Y", "8a", 0, 0.25, 0.375], ["Y", "8b", 0, 0.25, 0.125], ["P", "16e", 0.0377, 0, 0.25], ["S", "32g", 0.0661, 0.0043, 0.8391], ["S", "32g", 0.0882, 0.1133, 0.0034]], "relaxed_in": "r²SCAN", "starting_structure": "a measured one from the Crystallography Open Database"}, "ground_state": {"method": "r²SCAN", "program": "our DFT code", "energy_above_hull_meV_per_atom": 0, "magnetic_order": "none"}, "notes_on_the_results": {"notes": ["Charges from +2 to −2 were calculated, in a supercell of 48 atoms whose images lie 10.7 Å apart. There, at one mean-value k-point, away from Γ, VASP relaxed 19 defect structures with PBEsol, and then, with r²SCAN, the best at each charge that the defect held. A relaxation stops, often at its first step in the second functional, once it is predicted to gain under 4 meV more in the first or 8 meV in the second, and that gain is counted. One that runs out of steps may have up to 50 meV left. The size correction (after Kumagai and Oba) uses a static permittivity of 10.3 to 11.8 by axis. Of two sites it is on the one that is lowest at a charge of 0, by 0.09 eV in PBEsol. Its other charges were started only there, and on another site its levels may differ.", "VASP then ran DD-RSH-CAM on five of the defect's structures and on the perfect cell, with the atoms held. Those are the states that were stable in r²SCAN or might become so, and the hybrid hasn't tested any other charge. The valence-band top is the perfect cell's highest level, moved by r²SCAN's step from its k-point to the true top, and the gap of 3.7 eV is DD-RSH-CAM's by our DFT code. DD-RSH-CAM's share of exact exchange falls from 100% at short range to 18% at long range, which is the inverse of the crystal's electronic permittivity, and is half way between at 0.4 Å.", "The study in r²SCAN has these doubts. At a charge of −2, but for the move of the conduction-band bottom to HSE06's, electrons are bound hardly more deeply than in the perfect crystal, if at all, and may lie on the host. So that charge isn't counted. A hole traps itself beside it by 0.27 eV, and in the perfect crystal by 0.20 eV, so the defect hardly binds it, and the energy and levels at a charge of +1 aren't counted. Whether a charge more negative than 0 is stable isn't known, since that turns on an energy that this method can't give. The hybrid ran only on its structures, so a level beside a charge of +1 and −2 isn't settled here either.", "As the Fermi level rises through the gap, the defect's charge seems to go from +1 to 0, then −2. (+1/0) isn't settled, and came out 0.36 eV above the valence-band top and 3.39 eV below the conduction-band bottom. (0/−2) isn't settled, and came out 3.34 eV above the valence-band top and 0.41 eV below the conduction-band bottom. It takes more than one electron at once (negative U), and there the charge −1 lies 0.25 eV higher.", "Counting from the valence-band top, the study from r²SCAN's energies, in HSE06's gap of 3.2 eV, has (+1/0) at 0.27 eV; (0/−2) at 2.97 eV. That puts (+1/0) 2.93 eV and (0/−2) 0.24 eV below HSE06's conduction-band bottom. That study's energy at a charge of +1 isn't plain r²SCAN's, whose self-interaction tends to spread a carrier. The trapped hole's energy is taken from its orbital, as calculated in the same structure without that carrier. Not all of that study's levels are settled.", "At a charge of 0, it has 1 P at 1.55 Å and 1 Y at 2.23 Å, where S had 1 P at 2.03 Å and 2 Y at 2.82 to 2.90 Å (of which 1 Y is now 3.55 Å away), and lies 0.6 Å off the site. At a charge of +1, with one unpaired electron and 80% of the atoms' spin on two S, it has 1 P at 1.55 Å and 1 Y at 2.22 Å, where S had 1 P at 2.03 Å and 2 Y at 2.82 to 2.90 Å (of which 1 Y is now 3.55 Å away), and lies 0.6 Å off the site. At a charge of −2, it has 1 P at 1.55 Å and 1 Y at 2.25 Å, where S had 1 P at 2.03 Å and 2 Y at 2.82 to 2.90 Å (of which 1 Y is now 3.53 Å away), and lies 0.5 Å off the site.", "At a charge of 0, DD-RSH-CAM leaves a force of 1.3 eV/Å, net of any in the perfect cell, on an atom, so that state might gain up to some tenths of an eV by relaxing.", "The remaining notes are on the crystal's structure and ground state.", "Only estimates put some other structures of this formula higher, so one may still be lower. They rest on stored DFT results in our DFT code's r²SCAN+rVV10, shifted by a fit to the scale of our DFT code's r²SCAN. Only the shift depends on structures that a learned potential relaxed."], "on_the_method": {"known_error": "This sort of defect wasn't checked systematically, but donors' levels deeper than 0.1 eV were 0.4 eV from measured ones on average, and anion vacancies' 0.2 eV."}}, "run_times": {"this_property": ["Our DFT code, r²SCAN DFPT permittivity and Born charges with their ground state (48 atoms, 16 k-points, further k-points of its own for the field's response): 47 s on 16 vCPUs (AMD EPYC).", "Our DFT code, RPA@r²SCAN dielectric matrix at one q-point with its ground state (48 atoms, 1 k-point, 4,594 empty bands, 100 eV screening cutoff): 8.4 min on 16 vCPUs (Intel Xeon).", "Our DFT code, DD-RSH-CAM single point (48 atoms, 2×2×2 k-mesh): 3.0 min on 32 vCPUs (Intel Xeon).", "Our DFT code, DD-RSH-CAM's screened stand-in single point with band energies (48 atoms, 2×2×2 k-mesh, bands at 2 k-points): 4.5 min on 32 vCPUs (Intel Xeon).", "Our DFT code, r²SCAN single point (48 atoms, 16 k-points): 24 s on 4 vCPUs (Intel Xeon).", "Our DFT code, HSE06 single point with band energies (48 atoms, 2×2×2 k-mesh, bands at 2 k-points): 3.5 min on 32 vCPUs (Intel Xeon).", "Our DFT code, r²SCAN single point with band energies (48 atoms, 16 k-points, bands at 4 k-points): 15 s on 16 vCPUs (Intel Xeon).", "Our DFT code, r²SCAN DFPT Γ-point phonons, permittivity and Born charges with their ground state (48 atoms, 16 k-points, further k-points of its own for the field's response): 2.5 min on 16 vCPUs (AMD EPYC).", "pydefect, finite-size charge corrections, 33 runs: 2 to 4 s each on 4 vCPUs, summing to 91 s.", "Its runs, timed or not, include those on the perfect crystal, and the semilocal search for the defect's structures."]}}